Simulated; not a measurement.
{"property": "migration barrier of a dopant or an impurity", "host": "GaP", "host_structure": "zinc-blende", "guest": "Cu", "defect": "interstitial Cu", "charge": 1, "unpaired_electrons": 0, "choice_of_charge": "A rough first look in r²SCAN tried the charges +2, +1 and 0, and set aside +2 and 0, for which it had no lowest form that held its carriers. This one was taken as the only one left. It needn't be the stable one at a given Fermi level.", "definition": "The highest point of the lowest path that was found on which the guest can travel without end in at least one direction, counted from the defect's lowest form (a form is a relaxed local minimum), at a fixed charge and spin. As for diffusion in equilibrium, the path needn't pass through that form, though a guest that starts there has to get out of it first. The guest may take a host atom's site while that atom stays beside it (within 3.3 Å for the lowest form, unless the path has a lower one, and about 4.7 Å on the way, or 0.3 Å more in the larger cell). It leaves out the energy to form the defect, and any trapping at others.", "method": "Plane-wave PAW DFT in our DFT code, on the host's r²SCAN lattice, with the supercell fixed and all atoms free. Forms were relaxed from many starts and joined by climbing-image elastic bands, in r²SCAN at 420 eV, in 64 sites with 2×2×2 k-points. The search then went on from its low forms and hops in 216 sites with one mean-value k-point. In all it took 37 relaxations and 8 bands in r²SCAN. r²SCAN's barrier is from single points on the deciding structures, at 520 eV with 2×2×2 k-points. HSE06's adds to each of those the change from r²SCAN to HSE06 in the 64-site cell, where both relaxed the forms and the bands. HSE06 had no search of its own. The barrier has no spin polarisation. Single points at 420 eV, with the searches' k-points, then tested the lowest form and the highest saddle against r²SCAN's triplet and, if that lay under 2.5 eV above, against a start with opposite spins. Warnings about magnetism can come from those. A charged cell has a uniform background, and no correction, which would nearly cancel in a barrier. There is no zero-point, thermal, spin–orbit or added dispersion term.", "known_errors": "Against measured barriers of interstitials, r²SCAN missed 13 in covalent semiconductors, mostly silicon, by 0.11 eV on average (at worst 0.75 too low); 5 of H, Li and He in TiO₂, SnO₂ and In₂O₃ by 0.42 eV on average (at worst 1.15 too low); and 10 loosely measured ones, most in nitrides, by 0.43 eV on average (at worst 1.15 too low). HSE06 did about as well. None was of a halogen or in HfO₂, ZrO₂ or Al₂O₃, and a measured barrier can include trapping or be along a harder direction. The search can miss a lower form or path. A second one, with other random starts and twice the effort, moved 3 of 97 barriers by over 0.1 eV. VASP, on the same structures, came within 0.02 eV of 18 r²SCAN barriers of closed-shell defects in hosts with a gap, on average, and 0.11 at worst.", "migration_barrier_eV": {"r2SCAN": 0.48, "HSE06": 0.44}, "r2SCAN_barrier_is_for_travel": "in all three dimensions", "directions": {"about": "These are r²SCAN's as relaxed, and those by extent count from form A. Directions and planes are in the conventional cell, and stand for their equivalents, which together may span more dimensions than one path does. All but the lowest had a lighter search, and so are upper bounds.", "r2SCAN_barriers_by_extent_of_travel_eV": {"in all three dimensions": 0.48}}, "path": {"about": "Structures and energies here are r²SCAN's as relaxed, before the final single points, and energies count from form A. A letter stands for all of a form's copies by symmetry, and a hop may be taken either way. Up to five of the lowest forms are listed, with those on the path. Other atoms than those named may lie well off their sites.", "forms": {"A": {"r2SCAN_energy_eV": 0.0, "is": "Cu between the sites. Nearest to the guest are 4 P at 2.39 to 2.40 Å and 6 Ga at 2.77 to 2.80 Å."}}, "hops": [{"hop": 1, "between": ["A", "A"], "largest_moves": "Cu by 3.9 Å", "r2SCAN_energies_along_it_eV": [0.0, 0.1, 0.31, 0.48, 0.36, 0.18, 0.08, 0.0], "is_the_highest": true}], "a_sequence_of_hops_that_repeats": [1], "at_the_highest_saddle": "Nearest to the guest are 4 Ga at 2.44 to 2.53 Å and 6 P at 2.60 to 2.86 Å."}, "r2SCAN_as_relaxed_by_sites_in_the_supercell_eV": {"64": 0.48, "216": 0.48, "64, for the larger cell's form and saddle": 0.48}, "structures": {"about": "The cells are the host's r²SCAN ones. The atoms are those within 4.5 Å of the guest, in Å from it, as r²SCAN relaxed them. The saddle needn't lie beside the lowest form.", "space_group": "F-43m (216)", "conventional_cell_ang": [[5.451, 0.0, 0.0], [0.0, 5.451, 0.0], [0.0, 0.0, 5.451]], "supercell_ang": [[0.0, -16.353, 0.0], [-16.353, 0.0, 0.0], [0.0, 0.0, -16.353]], "lowest_form": ["Cu 0.00 0.00 0.00", "P 1.38 -1.38 -1.37", "P -1.39 1.38 -1.37", "P 1.38 1.38 1.39", "P -1.38 -1.38 1.39", "Ga 0.00 0.00 -2.77", "Ga 2.79 0.00 0.01", "Ga 0.00 -2.79 0.02", "Ga 0.00 2.79 0.01", "Ga -2.79 0.00 0.01", "Ga 0.00 0.00 2.80"], "highest_saddle": ["Cu 0.00 0.00 0.00", "Ga 1.32 -1.45 1.45", "Ga 1.32 1.46 -1.46", "Ga -1.55 1.42 1.40", "Ga -1.55 -1.41 -1.42", "P 2.60 0.01 -0.01", "P -0.12 0.00 2.72", "P -0.12 -2.72 0.00", "P -0.12 2.73 -0.02", "P -0.12 0.02 -2.74", "P -2.86 0.01 -0.01", "Ga 3.97 1.38 1.37", "Ga 3.97 -1.37 -1.38", "Ga 1.25 1.38 4.08", "Ga 1.25 -4.09 -1.38", "Ga 1.25 4.10 1.36", "Ga 1.25 -1.36 -4.10"]}, "warnings_in_any_run_including_those_set_aside": {"cutoff_below_recommended": "The cutoff of 420 eV is below the recommended 500 eV.", "lost_moment": "An atom or the cell lost its initial magnetic moment."}, "run_times": ["a first look at one charge, with several r²SCAN relaxations side by side, in our DFT code (65 atoms): 563 s on 16 vCPUs (AMD EPYC).", "a stretch of the search, which is many r²SCAN relaxations and elastic bands, in our DFT code, 2 runs (65 to 217 atoms): 2,012 to 2,056 s each on 16 vCPUs (AMD EPYC).", "r²SCAN single point, in our DFT code, 2 runs (65 atoms): 50 to 61 s each on 16 vCPUs (AMD EPYC).", "r²SCAN single point, at the higher cutoff and on the finer mesh, in our DFT code, 2 runs (217 atoms): 334 to 377 s each on 16 vCPUs (AMD EPYC).", "relaxations in r²SCAN and then in HSE06, in our DFT code (65 atoms): 170 s on 16 vCPUs (AMD EPYC).", "elastic bands in r²SCAN and then in HSE06, with their ends' relaxations, in our DFT code (65 atoms): 1,275 s on 16 vCPUs (AMD EPYC).", "HSE06 single point, in our DFT code (65 atoms): 146 s on 16 vCPUs (AMD EPYC).", "r²SCAN single points that test a closed shell against spin-polarised states, in our DFT code (217 atoms): 694 s on 16 vCPUs (AMD EPYC).", "r²SCAN and HSE06 single points that test a closed shell against spin-polarised states, in our DFT code, 2 runs (65 atoms): 639 to 1,017 s each on 16 vCPUs (AMD EPYC)."]}